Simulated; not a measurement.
{"formula": "Ni4Au2Sn7", "space_group": "C2/m", "property": "Mössbauer parameters", "of": {"nucleus": "119Sn"}, "method": {"name": "r²SCAN", "program": "dft", "known_error": "In our tests its isomer shifts missed 27 measured ones by 0.12 mm/s on average, and its splittings were typically a quarter off, and too large for tin(II)."}, "notes": ["The parameters are for atoms at rest. Velocities are for the γ ray of 23.87 keV. The splitting has the sign of eQVzz, for the excited level's tabulated quadrupole moment Q of −132 mb (Stone, IAEA, INDC(NDS)-0833, 2021). A site's number counts its element's sites in the structure's order.", "The isomer shift is against CaSnO₃ or SnO₂, from the density at the nucleus by a straight line that is fitted to the measured shifts of 27 sites. How well it ranks similar crystals hasn't been tested.", "Spin–orbit coupling is left out, which can move the gradients at and beside Au and Sn. In our tests it moved some heavy elements' by next to nothing, and Bi's in Bi₂Se₃ by over half.", "Where the asymmetry is near 1, the signs and Vzz's axis say little."], "structure": {"cell": {"a": 14.487, "b": 4.191, "c": 9.05, "beta": 114.07}, "sites": [["Ni", "4i", 0.1642, 0, 0.6041], ["Ni", "4i", 0.4922, 0, 0.1624], ["Au", "4i", 0.3298, 0, 0.8865], ["Sn", "2a", 0, 0, 0], ["Sn", "4i", 0.0047, 0, 0.6657], ["Sn", "4i", 0.3155, 0, 0.1932], ["Sn", "4i", 0.337, 0, 0.5739]], "relaxed_in": "r²SCAN", "starting_structure": "a guess, made by putting other elements into another crystal's structure, and relaxing or resizing it with learned potentials"}, "values": {"sites": {"Sn1": {"isomer_shift_mm_per_s": 1.93, "quadrupole_splitting_mm_per_s": -2.06, "Vzz_1e21_V_per_m2": 22.3, "asymmetry": 0.85, "Vzz_axis": "at 89° to its shortest bond (to Ni)"}, "Sn2": {"isomer_shift_mm_per_s": 1.81, "quadrupole_splitting_mm_per_s": 0.2, "Vzz_1e21_V_per_m2": -2.15, "asymmetry": 0.89, "Vzz_axis": "towards a neighbouring Ni"}, "Sn3": {"isomer_shift_mm_per_s": 2.0, "quadrupole_splitting_mm_per_s": -0.75, "Vzz_1e21_V_per_m2": 8.87, "asymmetry": 0.39, "Vzz_axis": "at 62° to its shortest bond (to Ni)"}, "Sn4": {"isomer_shift_mm_per_s": 1.84, "quadrupole_splitting_mm_per_s": 0.25, "Vzz_1e21_V_per_m2": -2.8, "asymmetry": 0.7, "Vzz_axis": "towards a neighbouring Au"}}, "mean_isomer_shift_mm_per_s": 1.89}, "ground_state": {"method": "r²SCAN", "program": "dft", "energy_above_hull_meV_per_atom": 27, "magnetic_order": "none"}, "notes_on_the_results": {"notes": ["By Löwdin's projections, Sn1's valence shell holds 1.53 s and 2.85 p electrons, of which the p orbital along the axis of Vzz holds 0.87 electrons, and the two across it 0.99 each on average; Sn3's valence shell holds 1.58 s and 2.74 p electrons, of which the p orbital along the axis of Vzz holds 0.85 electrons, and the two across it 0.95 each on average; Sn4's valence shell holds 1.46 s and 2.74 p electrons, of which the p orbital along the axis of Vzz holds 0.99 electrons, and the two across it 0.88 each on average. These counts move charge from anions to cations, so they compare only between sites with like neighbours, and to about 0.03 electron. In our tests an imbalance of under 0.2 electron followed the gradient poorly. In a few test crystals an s electron was worth about +3.6 mm/s of shift, and a p electron −0.4."]}, "run_times": {"this_property": ["r²SCAN single point with electric field gradients, 2 runs (13 atoms): 22 s (441 k-points) and 45 s (875 k-points) on 16 vCPUs (Intel Xeon).", "r²SCAN single point (13 atoms, 441 k-points): 40 s on 16 vCPUs (Intel Xeon).", "Together these used 29 vCPU-minutes."]}}